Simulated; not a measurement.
{"formula": "YS", "space_group": "Fm-3m", "property": "surface energy and work function", "of": {"face": "(1 1 0)", "termination": "half a plane of YS, with YS at 1.95 Å beneath it as cut"}, "method": {"name": "r²SCAN on a slab", "program": "dft", "known_error": "In our r²SCAN tests, work functions were 0.2 eV too low on average and up to 0.7 (37 faces of 16 crystals), and five elements' mean surface energies within 21% of measurement; compounds' are untested."}, "notes": ["The surface stress is rough: in our test on one face of a metal, it went from 0.8 to 1.9 N/m with the mesh and the thickness.", "The cut leaves half of one plane on each side, and a face that ends in a whole plane can have very different values.", "The cut breaks 18.5 Y–S (2.76 Å) bonds per nm², for the two new faces together.", "The slab is bare and stoichiometric. A learned potential (PET-OMat) chose its cut and starting positions, from which r²SCAN relaxed it. A reconstruction may have been missed, and no other thickness was tried."], "values": {"surface_energy_J_per_m2": 1.03, "work_function_eV": 2.2, "tensile_surface_stress_averaged_over_directions_N_per_m": 1.2, "outer_atoms_move_out_from_slab_middle_A": {"Y": -0.31, "S": 0.07}}, "structure": {"cell": {"a": 5.526}, "sites": [["Y", "4a", 0, 0, 0], ["S", "4b", 0.5, 0.5, 0.5]], "relaxed_in": "r²SCAN", "starting_structure": "a measured one from the Crystallography Open Database", "slab": {"atoms": 32, "thickness_A": 15.6, "surface_cell": {"a": 5.53, "b": 7.81, "gamma": 90.0}}}, "ground_state": {"method": "r²SCAN", "program": "dft", "energy_above_hull_meV_per_atom": 0, "magnetic_order": "none"}, "notes_on_the_results": {"notes": ["Another cut of this face gives 1.15 J/m²."]}, "run_times": {"this_property": ["The learned potential PET-OMat, first guess at the structure, which DFT may not use (2 atoms): 7 s on 4 vCPUs (AMD EPYC).", "The learned potential PET-OMat, screening and relaxations of candidate slabs, 3 runs (at most 112 atoms): from 18 s (1 face) to 42 s (7 faces) on 16 vCPUs, summing to 88 s.", "r²SCAN relaxation in a fixed cell, 5 runs (cell with vacuum, 5 steps): from 8 s (12 atoms, 100 k-points) to 53 s (32 atoms, 35 k-points) on 16 vCPUs, summing to 1.8 min.", "r²SCAN single point, 7 runs: from 16 s (2 atoms, 4,116 k-points) to 54 s (4 atoms, 2,380 k-points) on 4 vCPUs (AMD EPYC), summing to 3.6 min.", "r²SCAN single point, 3 runs (cell with vacuum): from 24 s (20 atoms, 112 k-points) to 68 s (32 atoms, 70 k-points) on 16 vCPUs (AMD EPYC), summing to 1.9 min.", "Together these used 98 vCPU-minutes.", "These runs were for 5 cuts of its faces together."]}}